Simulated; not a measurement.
{"step": "SiH3Cl* → SiH2Cl* + H*", "covered_by": "Br*, 12 in the cell, or 7.9 a nm²", "face": "TaSi₂(10-12)", "about": "Part of a network of reactions for the thermal atomic layer deposition of TaSi2 on itself. The slab was cut from the crystal at rev-vdW-DF2's lattice (a = 4.800, c = 6.586 Å), and is 7.6 Å thick, with its lowest 52% of atoms held and Si outermost. In rev-vdW-DF2 it had the lowest surface energy of 24 endings of 6 low-index faces that aren't polar, each in its smallest cell, at chemical potentials midway between those of the film's equilibria with its two neighbouring solids. In rev-vdW-DF2's tests of this slab with Cl, CO and an adatom, a finer k-mesh than the energies' moved an energy of adsorption by up to 0.009 eV (0.6%), a wider cell (where the site was the same) by 0.01 eV (0.7%), and more held layers by 0.06 eV (3.8%), where the percentages are of those energies' mean size.", "method": "Plane-wave PAW DFT in our DFT code. rev-vdW-DF2 made the structures and vibrations, from starts that learned potentials proposed, and r²SCAN+rVV10, optB88-vdW and RPBE are single points on those structures. optB88-vdW is close kin to rev-vdW-DF2, so their agreement shows little. RPBE has no dispersion, so it binds large fragments too weakly, to the slab and to each other. A star marks what is adsorbed. Energies are electronic, with no zero-point energy unless they say so. PET-MAD ran with D3 dispersion. The slab is Ta27Si60, with its lowest 45 atoms held, in a cell of 1.53 nm² by 25 Å, with a dipole correction. Its k-mesh is 2×2 shifted for structures and 3×3 shifted for energies, which are extrapolated from a Gaussian smearing of 0.2 eV. Each energy had a search for lower electronic states. rev-vdW-DF2's also tested for a magnet, and the other methods have spin only where it found one. In a bond or a structure the slab's atoms are marked (s) and the layer's (l), and z is from the slab's highest atom under the layer alone. Atoms count as bonded within 1.22 times the sum of their covalent radii plus 0.1 Å, and hollows of different stacking aren't told apart. Wavenumbers are with the slab held still, so by the reduced mass the stretch of a bond to one of its atoms is too low, by up to about half where that atom is much the lighter. The layer is held still too, so the stretch of a heavy atom's bond to one of its light atoms can be several times too low. The layer's copies are spectators, and whatever the equation names is added to them. Every structure has that same count, which stay whole on the slab but are arranged anew, and its energy is taken against the layer alone, as its own search arranged it, which needn't be the lowest way. What is added can squeeze the spectators into the rest of a small cell, which can cost more than on a wide face at this coverage. Only a metal atom that is added, bare or in a complex, may bond to spectators, and not if one of its ligands is their like. Any other bond to one counts as another species, and so as another step. Whether such a layer would form, or last at a process's temperature, isn't tested here. Each reactant and product is at its lowest found, in a cell of its own with the whole layer. But SiH3Cl* was sought by landing the free molecule, so a lower form may lie behind a barrier. A path may pass through such a form, and the values still count from the given one.", "the_layer_alone_in_rev-vdW-DF2": {"copies_by_their_bonds": {"Br to 1 Si and 1 Ta": 6, "Br to 1 Si": 5, "Br to 1 Ta": 1}, "it_rebuilds_the_face": "It moves atoms of the slab by up to about 1.4 Å."}, "search": "The learned potential PET-MAD began 18 scans and 40 guesses with the bonds half made, tried tops in 64 further arrangements of the spectators, and refined the lowest. Another search began from a low pose of SiH3Cl* that DFT had relaxed. DFT tried only the lowest few paths, and a lower one may exist. Moves between sites, of the spectators too, are taken to be faster than the step.", "known_errors": ["Against 15 barriers of small molecules on Ru, Rh, Ir and NiAl, derived from measurements (three are those of functionals that match molecular beams, one of them RPBE), the mean absolute error was 0.41 eV (46% of the mean size) in rev-vdW-DF2, 0.50 (55%) in r²SCAN+rVV10, 0.35 (39%) in optB88-vdW and 0.16 (18%) in RPBE. On average rev-vdW-DF2 put the 7 from the gas 0.56 eV (77%) too low, the 5 splittings on the surface 0.29 eV (31%) too low and the 3 recombinations 0.28 eV (22%) too high. In rev-vdW-DF2, 29 differences between them of over 0.2 eV (0.87 on average) were 58% off, and 86% had the right sign. So rev-vdW-DF2 missed our pass mark (0.2 eV and 25%, with differences under 50% off and 85% right in sign). RPBE met it. Trends between faces are barely tested. No measured case had a halogen, a precursor or a large ligand, or was on Mo or a silicide.", "That check is of clean faces. Among spectators only two values were checked, water's binding among O on Ru and CO's barrier to burning among O on Rh (with 0.44 of a layer, against the measured 0.5), and the mean absolute error was 0.18 eV (20% of the mean size) in rev-vdW-DF2, 0.33 (37%) in r²SCAN+rVV10, 0.18 (21%) in optB88-vdW and 0.27 (30%) in RPBE. These are too few for a pass.", "A lower arrangement may exist. A fragment that is no step's reactant has seldom had such a start.", "Of 161 random states and tops on covered faces, a search twice as long from another seed found one lower by over 0.1 eV for 29 (18%), by 1.12 eV at most, and only a higher one for 25. It found one for 1 of the 2 that had none.", "In 14 random cases with no spin in the narrower cells, VASP's r²SCAN+rVV10 gave the saddles' heights over their two ends within 0.008 eV of this program's on average (1.0% of their mean size), and 0.04 eV at worst."], "outcome": "The top is a saddle that was converged on DFT's forces, with a negative curvature along its mode. DFT relaxations from its two sides gave the structures before and after it. Those could stop at 0.05 eV/Å, so either may be a shelf and no true minimum.", "top_above_the_reactants_eV": {"covered": {"rev-vdW-DF2": 1.08, "r²SCAN+rVV10": 1.1, "optB88-vdW": 1.27, "RPBE": 1.85, "range": "0.77 eV, 58% of their mean size (0.19 eV without RPBE)"}, "clean": {"rev-vdW-DF2": 0.04, "r²SCAN+rVV10": 0.05, "optB88-vdW": 0.05, "RPBE": 0.05}}, "top_above_the_free_molecule_eV": {"covered": {"rev-vdW-DF2": 0.82, "r²SCAN+rVV10": 0.83, "optB88-vdW": 0.92, "RPBE": 1.96, "range": "1.14 eV, 101% of their mean size (0.10 eV without RPBE)", "signs": "agree"}, "clean": {"rev-vdW-DF2": -0.92, "r²SCAN+rVV10": -0.98, "optB88-vdW": -0.75, "RPBE": -0.15}}, "top_above_the_products_eV": {"covered": {"rev-vdW-DF2": 0.87, "r²SCAN+rVV10": 1.0, "optB88-vdW": 1.01, "RPBE": 0.91, "range": "0.14 eV, 15% of their mean size (0.14 eV without RPBE)"}, "clean": {"rev-vdW-DF2": 0.45, "r²SCAN+rVV10": 0.55, "optB88-vdW": 0.37, "RPBE": 0.38}}, "reaction_energy_eV": {"covered": {"rev-vdW-DF2": 0.21, "r²SCAN+rVV10": 0.1, "optB88-vdW": 0.26, "RPBE": 0.94, "range": "0.84 eV, 223% of their mean size (0.16 eV without RPBE)", "signs": "agree"}, "clean": {"rev-vdW-DF2": -0.41, "r²SCAN+rVV10": -0.5, "optB88-vdW": -0.32, "RPBE": -0.33}}, "rise_of_the_top_from_the_clean_face_eV": {"rev-vdW-DF2": 1.74, "r²SCAN+rVV10": 1.81, "optB88-vdW": 1.68, "RPBE": 2.11, "range": "0.43 eV, 23% of their mean size (0.13 eV without RPBE)", "signs": "agree"}, "rates": {"about": "By transition-state theory, at kT/h over the highest in free energy of the top and the two sides, with no tunnelling, diffusion or count of equivalent paths. Where two fragments meet, a constant is per site, and is to be multiplied by both coverages. The adsorbate's atoms vibrate harmonically on a rigid slab, with imaginary modes and those under 50 cm⁻¹ raised to that, which understates the entropy of what is loosely bound. They leave out the layer's own vibrations and the entropy of its arrangements.", "°C": [200, 300, 400], "forward": {"rev-vdW-DF2_zero_point_change_to_the_top_eV": -0.03, "rev-vdW-DF2_prefactor_over_the_top_at_300_°C_per_s": "3.1e+10", "log10_rate_constant_per_s": {"rev-vdW-DF2": [-0.7, 1.2, 2.6], "r²SCAN+rVV10": [-0.9, 1.1, 2.5], "optB88-vdW": [-2.8, -0.5, 1.2], "RPBE": [-8.9, -5.6, -3.2], "range": [8.2, 6.8, 5.8], "range_without_RPBE": [2.1, 1.7, 1.4]}}, "backward": {"rev-vdW-DF2_zero_point_change_to_the_top_eV": -0.03, "rev-vdW-DF2_prefactor_over_the_top_at_300_°C_per_s": "3.3e+12", "log10_rate_constant_per_s": {"rev-vdW-DF2": [3.5, 5.1, 6.2], "r²SCAN+rVV10": [2.1, 4.0, 5.3], "optB88-vdW": [2.0, 3.8, 5.2], "RPBE": [3.0, 4.7, 5.9], "range": [1.5, 1.3, 1.0], "range_without_RPBE": [1.5, 1.3, 1.0]}}, "from_the_gas": {"about": "Of an ideal gas that is trapped at every collision, and then either leaves or takes this step, on 15 sites a nm². It assumes a free way to where the path begins, which may be a ready hole in the layer, so the real chance may be orders of magnitude lower.", "collisions_per_site_and_s_at_10_Pa": [9900.0, 9000.0, 8300.0], "log10_chance_per_collision_if_the_way_in_is_free": {"rev-vdW-DF2": [-13.2, -11.5, -10.4], "r²SCAN+rVV10": [-13.3, -11.6, -10.4], "optB88-vdW": [-14.3, -12.5, -11.1], "RPBE": [-25.4, -21.6, -18.9], "range": [12.2, 10.1, 8.5], "range_without_RPBE": [1.1, 1.0, 0.7]}}}, "in_rev-vdW-DF2": {"apart": {"SiH3Cl*": "it lies clear of the slab", "H*": "H to 1 Si and 1 Ta", "SiH2Cl*": "Si to 1 Si"}, "along_the_path": {"before": {"eV_against_the_top_on_the_structures_mesh": -1.05, "parting_Si1–H2_Å": 1.48, "bonded": "it lies clear of the slab"}, "top": {"eV_against_the_top_on_the_structures_mesh": 0.0, "parting_Si1–H2_Å": 1.99, "bonded": "Si to 1 Si and 1 Ta; H to 1 Ta"}, "after": {"eV_against_the_top_on_the_structures_mesh": 0.0, "parting_Si1–H2_Å": 2.2, "bonded": "Si to 1 Si and 1 Ta; H to 1 Si and 1 Ta"}}, "at_the_top": {"bonds_to_the_slab_Å": {"Si1–Ta(s)": [2.81], "Si1–Si(s)": [2.9], "H2–Ta(s)": [1.83]}, "own_bonds_Å": {"Si1–H3": 1.48, "Si1–H4": 1.48, "Si1–Cl5": 2.11}, "bader_charge_e": -0.38, "bader_charges_e": {"Si1": 2.01, "H2": -0.41, "H3": -0.62, "H4": -0.63, "Cl5": -0.73}, "work_function_eV": {"the_layer_alone": 5.26, "with_it": 5.4}, "wavenumbers_cm-1": "146i 90 118 131 226 262 451 534 647 789 807 888 1681 2177 2235", "to_the_nearest_spectators_Å": ["H4–Br(l) 2.92", "Cl5–Br(l) 3.15", "Si1–Br(l) 3.22"], "structure_Å": "Si1 0.00 0.00 1.80; H2 -1.59 -0.28 0.63; H3 -0.37 -1.29 2.42; H4 1.44 0.32 1.98; Cl5 -0.86 1.36 3.18; Ta(s) -0.62 -0.24 -0.92; Si(s) 1.46 -1.70 -0.04; Br(l) 4.30 0.88 2.08; Br(l) -3.13 2.07 1.13; Br(l) 2.04 -2.48 2.05"}}, "notes": ["SiH3Cl* is bound differently on the clean face (Si to 1 Si and 2 Ta; H to 1 Ta (×2)), so the two faces' values are of unlike states.", "In RPBE the reactant lies above the free molecule at this structure, so barriers and rates from that state mean little there."], "doubts": ["Some of these results are doubtful; see the notes after them."], "notes_on_the_results": {"doubts": ["SiH3Cl*, with the layer, moves an atom of the slab by about 1.36 Å, so it doesn't simply lie on the face as that was cut.", "In rev-vdW-DF2 1 of 5 starts of SiH3Cl* didn't stay as they were. The lowest of those became SiH2Cl* + H*, 1.00 eV above the given state, which may be short-lived.", "On PET-MAD 7 of 40 starts of SiH3Cl* on the clean face broke up, so it may split as it lands. Its state is only the lowest that stayed whole.", "H*, with the layer, moves an atom of the slab by about 1.39 Å, so it doesn't simply lie on the face as that was cut.", "SiH2Cl*, with the layer, moves an atom of the slab by about 1.96 Å, so it doesn't simply lie on the face as that was cut.", "In rev-vdW-DF2 2 of 4 starts of SiH2Cl* didn't stay as they were. The lowest of those moved an atom of the surface by 2.0 Å, 0.30 eV above the given state.", "The top, with the layer, moves an atom of the slab by about 1.17 Å, so it doesn't simply lie on the face as that was cut."]}, "run_times": ["a search for a fragment's layers with the learned potential PET-MAD (109 atoms): 3,110 s on 16 vCPUs (AMD EPYC).", "anneals by molecular dynamics, and relaxations with a learned potential, and not DFT (99 atoms): 97 s on one shared H100.", "relaxations with a learned potential, and not DFT (99 atoms): 2 s on one shared H100.", "rev-vdW-DF2 relaxation of a slab in our DFT code, 5 runs (99 atoms): 123 to 267 s each on 16 vCPUs (AMD EPYC, Intel Xeon).", "rev-vdW-DF2 single point on a slab in our DFT code, with a search for lower electronic states, 3 runs (99 to 104 atoms): 60 to 465 s each on 16 vCPUs (AMD EPYC, Intel Xeon).", "a search for a fragment's poses with the learned potential PET-MAD (92 atoms): 499 s on 16 vCPUs (AMD EPYC).", "a search for a step's saddles with the learned potential PET-MAD, 3 runs (92 to 104 atoms): 493 to 2,476 s each on 16 vCPUs (AMD EPYC, Intel Xeon).", "a search for a fragment's poses among spectators with the learned potential PET-MAD (104 atoms): 1,011 s on 16 vCPUs (AMD EPYC).", "rev-vdW-DF2 search for a saddle and its ends in our DFT code, with the learned potential PET-MAD choosing the steps, 3 runs (104 atoms): 1,104 to 4,990 s each on 16 vCPUs (AMD EPYC, Intel Xeon).", "r²SCAN+rVV10 single point on a slab in our DFT code, with a search for lower electronic states, 2 runs (99 to 104 atoms): 258 to 281 s each on 16 vCPUs (AMD EPYC, Intel Xeon).", "optB88-vdW single point on a slab in our DFT code, with a search for lower electronic states, 2 runs (99 to 104 atoms): 100 s each on 16 vCPUs (AMD EPYC, Intel Xeon).", "RPBE single point on a slab in our DFT code, with a search for lower electronic states, 2 runs (99 to 104 atoms): 75 to 145 s each on 16 vCPUs (AMD EPYC, Intel Xeon).", "rev-vdW-DF2 relaxation of a held top in our DFT code, with the learned potential PET-MAD choosing the steps (104 atoms): 194 s on 16 vCPUs (Intel Xeon).", "rev-vdW-DF2 force constants of an adsorbate by finite differences in our DFT code (104 atoms): 716 s on 16 vCPUs (Intel Xeon)."]}